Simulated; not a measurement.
{"formula": "K2CoS2", "space_group": "Ibam", "property": "magnetic ordering temperature, exchange couplings and magnons", "method": {"name": "r²SCAN linear response, with a classical Monte Carlo", "program": "The DFT code and UppASD 6.0.2", "known_error": "On insulators it came within a fifth of the measured ordering temperature for 10 of 16 in our first test, but within a quarter for only 3 of 11 in a second, where it gave 0.5 to 5 times the measured one."}, "notes": ["The spins are turned slightly, with all the electrons free to relax, and the energy is mapped on E = −Σ J e·e over pairs of unit vectors, so a positive J favours parallel spins.", "The magnons are from linear spin-wave theory without anisotropy.", "The response is on a k-mesh of 75 points, with 112 empty bands and a smearing of 0.05 eV.", "The Curie–Weiss temperature is much rougher than an ordering temperature, and can have the wrong sign where couplings compete.", "A coupling's neighbours are the number of such pairs that an atom of its first site has, on average.", "With the same couplings, quantum spins S would have mean-field and Curie–Weiss temperatures (S + 1)/S times as large as these classical ones.", "The remaining notes are on the crystal's structure and ground state.", "Without a U, the gap in r²SCAN+rVV10 of a compound with moments on an open d shell can be several times too narrow.", "r²SCAN+rVV10 can choose the wrong magnetic order, or give one to a crystal that really has none."], "caution": "Some of these results are doubtful; see the notes after them.", "structure": {"cell": {"a": 6.642, "b": 12.521, "c": 6.029}, "sites": [["K", "8j", 0.1629, 0.3533, 0], ["Co", "4a", 0, 0, 0.25], ["S", "8j", 0.184, 0.1008, 0]], "relaxed_in": "r²SCAN+rVV10", "starting_structure": "a calculated one from the Materials Project"}, "values": {"neel_temperature_K": null, "mean_field_temperature_K": 430, "curie_weiss_temperature_K": -419, "model_keeps_the_order": true, "magnon_bandwidth_meV": 82, "fastest_magnon_speed_km_per_s": 38, "slowest_magnon_speed_km_per_s": 1.8, "mean_spins_with_what_they_induce_μB": {"Co": 2.77}, "chief_couplings": [{"pair": "Co–Co", "distance_Å": 3.01, "neighbours": 2, "spins": "opposed", "J_meV": -54.5}, {"pair": "Co–Co", "distance_Å": 6.03, "neighbours": 2, "spins": "parallel", "J_meV": 0.8}, {"pair": "Co–Co", "distance_Å": 9.3, "neighbours": 4, "spins": "opposed", "J_meV": -0.13}, {"pair": "Co–Co", "distance_Å": 9.3, "neighbours": 4, "spins": "opposed", "J_meV": 0.0}]}, "ground_state": {"method": "r²SCAN+rVV10", "program": "dft", "energy_above_hull_meV_per_atom": 0, "magnetic_order": "antiferromagnetic"}, "notes_on_the_results": {"notes": ["In this calculation it is an insulator.", "All of one atom's couplings add up to: Co +111 meV. In such a sum each counts as positive where it favours this order. The model fades them out between 7 and 14 Å, and each sum is of the faded ones, though the chief couplings are given whole. In the model, parallel spins lie 110 meV per spin above this order, with the structure held.", "In the model this order is stable against every small turn, so no spiral, canting or other order lies lower.", "In a classical Monte Carlo (UppASD) it orders at 39 K, against 430 K in mean field. Its couplings of over a twentieth of the strongest join the spins only into chains. The Monte Carlo's figure then rests on what little holds the order together, and on the shape of the sample that was simulated, so it isn't given as a value. Whether and where the real crystal orders would also depend on quantum fluctuations and on the anisotropy, which is left out."]}, "run_times": {"this_property": ["r²SCAN single point (10 atoms, 72 k-points, spin-polarised, light settings): 16 s on 4 vCPUs (AMD EPYC).", "r²SCAN single point with exchange couplings (10 atoms, 75 k-points, spin-polarised): 56 s on 16 vCPUs (AMD EPYC).", "UppASD, classical Heisenberg Monte Carlo temperature scan with the model's ground state and spin waves (2 spins and 98 couplings per cell, supercells of some thousands of spins): 21 s on 16 vCPUs (Intel Xeon).", "Together these used 22 vCPU-minutes."]}}